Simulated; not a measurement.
{"material": "amorphous Ga₀.₈Nd₀.₂O₁.₅ on monolayer WSe₂", "family": "amorphous insulators on monolayer channels", "design": {"channel": "WSe2", "host": "Ga", "guest": "Nd", "share": 0.2, "nitrogen": 0}, "what": "one periodic stack of amorphous Ga₀.₈Nd₀.₂O₁.₅ and monolayer WSe₂, with two interfaces", "formula": "Ga43Nd11W12H8O85Se24", "method": "A stack is periodic, with one perfect trigonal prismatic sheet of 12 formula units between the two faces of a film of the insulator. The film was melted and quenched alone by the learned potential PET-MAD, with every mass set to 25 u, and four hydrogens on each face, which extra anions balance (two H₂O in an oxide). Restraints kept it within 21 Å, the anions apart, and each hydrogen on an anion near its face. That potential, with D3's dispersion, laid the sheet on the film and set the stack's height. Then r²SCAN+rVV10 relaxed its atoms for up to about eight steps at Γ, and r²SCAN at one other k-point lined up the sheet and the film's middle by the potentials at their atoms. The insulator's edges are medians over 6 cells of the glass alone, which PET-MAD quenched and r²SCAN relaxed. They are from PBE0 with 1/ε∞ of exact exchange, in one snapshot of PET-MAD's zero-point and 300 K vibrations. The sheet is cut from the 2H crystal, as r²SCAN+rVV10 relaxes that. Its edges are the free sheet's in HSE06, each moved as spin–orbit coupling moves r²SCAN's. The code is our DFT code, but for the crystal, the spin–orbit shifts and the glass's ε∞, which are VASP's.", "check_against_measurements": {"summary": "This method failed its check, against 20 barriers for holes by photoemission on MoS₂ and WS₂ of one or more layers. A change of insulator was 1.31 eV off (root mean square), where 0.5 was allowed and predicting no change gives 1.28. The values were 1.0 eV off, and the worst, one each of TiO₂ and ZnO, 2.5 eV. Three changes of channel on silica were 0.95 eV off, against 0.57. Six conduction edges by internal photoemission were from 0.4 eV too low to 1.4 eV too high. These figures are from before hydrogen was tethered to the anions in the melt. The channel's gap, which the barrier for electrons subtracts, is unchecked, as are the density, the permittivity and the bonds.", "properties": {}}, "known_limit": "Where our DFT code holds a lanthanide's 4f shell in the core, it uses pslibrary's PAW files with an added f projector. That projector was set by agreement with VASP, so a repeat in VASP isn't wholly independent.", "caveats": ["The barriers rest on the dipoles of the film's faces, which the potential and the assumed amount of hydrogen set, and the standard errors leave that out. The potential feels no long-range field, and nothing keeps a film unpolarised. So a stack's barriers are for the film's middle, between faces whose own can differ by 2 eV. An insulator that is grown on a sheet may meet it quite differently, and its screening of the sheet's gap isn't included.", "A stack has a gap if r²SCAN gives it over 0.3 eV at its one k-point. The others are averaged in, and the mean is unsound if they are the majority.", "The learned potential treated Nd as La. DFT has Nd with its 4f shell in the core, so the edges leave out any 4f levels.", "By our own rule, a cell is partly crystallised if its cations' strongest Bragg peak is over half a perfect crystal's. Glassy ones have 0.15 to 0.4 of it, and some lie between.", "The hybrid's gaps of these glasses can miss those of real films by about 2 eV either way. Silica's is 9.9 eV against a measured 8.9 (Afanas'ev and Stesmans, 2000).", "The quick quench leaves defects in some films, such as molecules of water, or silicon with under four anions."], "this_stack": {"electron_barrier_ev": 0.493, "hole_barrier_ev": 2.765, "r2scan_gap_at_one_k_point_ev": 2.232}, "mean_of_all_stacks": {"electron_barrier_ev": 0.267, "hole_barrier_ev": 2.991, "percent_with_a_gap": 100.0}, "partly_crystallised": false, "strongest_bragg_peak_of_the_cations": 0.211, "closest_pair_across_without_hydrogen": {"atoms": "Se–O", "angstrom": 3.06}, "hydrogens_on_no_anion": 0, "oxygens_with_two_or_more_hydrogens": 1, "quench_ps": 15.6, "structure_from_learned_potential": {"lattice_angstrom": [[11.424, 0.0, 0.0], [-5.712, 9.894, 0.0], [0.0, 0.0, 26.267]], "sites_fractional": [["W", 0.1672, 0.6544, 0.0587], ["Se", 0.8347, 0.3218, 0.9948], ["Se", 0.8344, 0.3213, 0.1216], ["W", 0.3334, 0.987, 0.0583], ["Se", 0.0011, 0.6542, 0.995], ["Se", 0.0003, 0.6548, 0.1218], ["W", 0.1679, 0.1535, 0.0579], ["Se", 0.8345, 0.8203, 0.9944], ["Se", 0.8344, 0.821, 0.1213], ["W", 0.333, 0.488, 0.0594], ["Se", 0.0008, 0.1547, 0.9948], ["Se", 0.0018, 0.1535, 0.1206], ["W", 0.4998, 0.8218, 0.059], ["Se", 0.1673, 0.488, 0.996], ["Se", 0.166, 0.4875, 0.1224], ["W", 0.5015, 0.3214, 0.0584], ["Se", 0.1672, 0.9868, 0.9946], ["Se", 0.1669, 0.9874, 0.1215], ["W", 0.6693, 0.6542, 0.0589], ["Se", 0.3342, 0.3228, 0.9956], ["Se", 0.3339, 0.3203, 0.1217], ["W", 0.834, 0.9867, 0.0578], ["Se", 0.5028, 0.6556, 0.9976], ["Se", 0.5015, 0.6549, 0.1222], ["W", 0.6684, 0.1553, 0.0582], ["Se", 0.3339, 0.8202, 0.9951], ["Se", 0.3329, 0.8213, 0.1221], ["W", 0.8345, 0.4879, 0.0585], ["Se", 0.5009, 0.1533, 0.9955], ["Se", 0.5008, 0.1543, 0.1215], ["W", 0.0009, 0.8209, 0.0582], ["Se", 0.6687, 0.4881, 0.9953], ["Se", 0.6674, 0.4868, 0.1218], ["W", 0.0006, 0.3218, 0.0584], ["Se", 0.6667, 0.9873, 0.9951], ["Se", 0.6679, 0.9882, 0.1208], ["O", 0.4959, 0.0739, 0.4796], ["O", 0.9701, 0.7316, 0.4389], ["O", 0.1435, 0.2095, 0.2516], ["O", 0.3552, 0.5721, 0.8962], ["O", 0.7417, 0.2876, 0.4514], ["O", 0.1872, 0.2172, 0.6198], ["O", 0.7279, 0.8368, 0.29], ["O", 0.207, 0.9134, 0.7842], ["Nd", 0.4297, 0.9178, 0.7712], ["O", 0.2238, 0.8241, 0.6365], ["O", 0.8417, 0.1229, 0.2239], ["Ga", 0.5901, 0.3092, 0.8378], ["O", 0.489, 0.7617, 0.3395], ["O", 0.3937, 0.8195, 0.54], ["Ga", 0.577, 0.1688, 0.4207], ["O", 0.017, 0.8298, 0.8741], ["Ga", 0.8435, 0.6097, 0.3647], ["O", 0.881, 0.8738, 0.4737], ["Ga", 0.0419, 0.0373, 0.6187], ["Ga", 0.3208, 0.2476, 0.5735], ["O", 0.2622, 0.51, 0.8037], ["Ga", 0.3788, 0.6691, 0.5758], ["Ga", 0.9596, 0.5481, 0.7358], ["Ga", 0.6931, 0.8983, 0.787], ["O", 0.4195, 0.2537, 0.5147], ["O", 0.4299, 0.4639, 0.3529], ["Ga", 0.121, 0.1419, 0.727], ["O", 0.7287, 0.4498, 0.3343], ["O", 0.0333, 0.0152, 0.3815], ["O", 0.5059, 0.3186, 0.6877], ["O", 0.8865, 0.7693, 0.3318], ["O", 0.6681, 0.2786, 0.2443], ["Ga", 0.9237, 0.4559, 0.8375], ["Ga", 0.2927, 0.4349, 0.4685], ["Ga", 0.1129, 0.7762, 0.8382], ["Ga", 0.233, 0.6775, 0.6617], ["Ga", 0.3693, 0.5867, 0.3548], ["O", 0.7129, 0.5872, 0.4146], ["Ga", 0.069, 0.6418, 0.4335], ["O", 0.973, 0.0698, 0.6791], ["O", 0.4357, 0.7105, 0.6445], ["Ga", 0.0417, 0.9238, 0.4355], ["O", 0.4519, 0.0424, 0.6978], ["Ga", 0.6017, 0.7253, 0.632], ["Ga", 0.7794, 0.4576, 0.2677], ["O", 0.5067, 0.3291, 0.8961], ["O", 0.6265, 0.0933, 0.5709], ["O", 0.062, 0.5006, 0.8807], ["O", 0.5104, 0.7684, 0.7922], ["Nd", 0.9294, 0.6619, 0.6203], ["O", 0.4825, 0.2642, 0.4112], ["O", 0.7205, 0.3972, 0.6167], ["O", 0.7679, 0.6941, 0.8448], ["O", 0.5409, 0.4187, 0.8009], ["O", 0.271, 0.7738, 0.8472], ["Ga", 0.0947, 0.5252, 0.5386], ["O", 0.2035, 0.5596, 0.6048], ["O", 0.4774, 0.1361, 0.8103], ["Ga", 0.5495, 0.9644, 0.5123], ["Ga", 0.8335, 0.7591, 0.2621], ["O", 0.7921, 0.6004, 0.2339], ["Nd", 0.2242, 0.8925, 0.5408], ["Ga", 0.0314, 0.2298, 0.5265], ["Ga", 0.965, 0.0679, 0.2426], ["O", 0.093, 0.2529, 0.8394], ["O", 0.1978, 0.0181, 0.4697], ["Ga", 0.0394, 0.4792, 0.3298], ["Ga", 0.5543, 0.5376, 0.5328], ["Ga", 0.788, 0.9991, 0.6926], ["Ga", 0.0921, 0.3549, 0.7869], ["O", 0.2869, 0.2215, 0.7674], ["O", 0.2962, 0.5643, 0.42], ["O", 0.7527, 0.9438, 0.3954], ["O", 0.5144, 0.8454, 0.4503], ["O", 0.0284, 0.886, 0.5914], ["Ga", 0.7611, 0.0528, 0.5875], ["O", 0.0516, 0.6569, 0.5496], ["Ga", 0.327, 0.1938, 0.4556], ["O", 0.1718, 0.0215, 0.6894], ["O", 0.7728, 0.9309, 0.8472], ["Ga", 0.3436, 0.7111, 0.4654], ["O", 0.0295, 0.0036, 0.7755], ["Ga", 0.8132, 0.9882, 0.4624], ["O", 0.689, 0.631, 0.651], ["O", 0.2283, 0.7747, 0.4552], ["Ga", 0.3874, 0.6225, 0.7534], ["Ga", 0.5696, 0.8974, 0.3849], ["Ga", 0.5334, 0.4516, 0.403], ["O", 0.0251, 0.4826, 0.4661], ["O", 0.2024, 0.4888, 0.3208], ["O", 0.69, 0.0334, 0.7445], ["O", 0.9787, 0.6244, 0.8025], ["O", 0.9565, 0.7258, 0.7127], ["O", 0.4803, 0.4997, 0.4683], ["Nd", 0.0484, 0.3261, 0.6437], ["O", 0.5462, 0.6785, 0.5619], ["O", 0.0392, 0.5458, 0.6751], ["O", 0.3444, 0.0966, 0.5948], ["O", 0.7329, 0.5782, 0.5273], ["O", 0.9532, 0.9102, 0.2282], ["O", 0.0098, 0.5996, 0.3668], ["Ga", 0.9095, 0.3153, 0.437], ["Ga", 0.0688, 0.89, 0.738], ["O", 0.7218, 0.9069, 0.6308], ["O", 0.9204, 0.4163, 0.2765], ["O", 0.5976, 0.0705, 0.3689], ["O", 0.7145, 0.9722, 0.5181], ["Nd", 0.3267, 0.3601, 0.8606], ["Nd", 0.7772, 0.1864, 0.3029], ["Ga", 0.3115, 0.0081, 0.6563], ["O", 0.9557, 0.3138, 0.3692], ["O", 0.276, 0.5668, 0.514], ["Ga", 0.5982, 0.4462, 0.6395], ["O", 0.247, 0.2836, 0.4255], ["O", 0.4692, 0.5355, 0.7265], ["Nd", 0.6346, 0.2815, 0.5373], ["O", 0.7738, 0.4575, 0.7274], ["O", 0.2142, 0.3064, 0.5232], ["O", 0.2891, 0.6978, 0.7284], ["O", 0.9809, 0.3469, 0.5555], ["Ga", 0.4382, 0.365, 0.7408], ["O", 0.8114, 0.1649, 0.6512], ["O", 0.9415, 0.1778, 0.4636], ["O", 0.96, 0.3963, 0.7741], ["O", 0.9444, 0.0984, 0.5747], ["O", 0.2403, 0.1287, 0.8688], ["Ga", 0.2346, 0.6028, 0.8597], ["O", 0.7545, 0.3488, 0.8559], ["O", 0.1307, 0.309, 0.7246], ["Nd", 0.1506, 0.2575, 0.3464], ["O", 0.7511, 0.8393, 0.7316], ["O", 0.4779, 0.418, 0.5876], ["Nd", 0.671, 0.233, 0.6934], ["Nd", 0.9953, 0.0225, 0.8662], ["Ga", 0.8657, 0.9258, 0.3466], ["O", 0.9285, 0.0925, 0.3106], ["Ga", 0.2975, 0.093, 0.8104], ["Ga", 0.8061, 0.6848, 0.4722], ["Nd", 0.7247, 0.6282, 0.7532], ["H", 0.5768, 0.255, 0.2365], ["H", 0.6351, 0.7845, 0.3034], ["H", 0.7949, 0.0938, 0.1917], ["H", 0.2029, 0.2375, 0.2225], ["H", 0.4065, 0.635, 0.9229], ["H", 0.4829, 0.2565, 0.92], ["H", 0.7496, 0.7691, 0.852], ["H", 0.8645, 0.7326, 0.8578]]}, "structure_after_r2scan": {"lattice_angstrom": [[11.424, 0.0, 0.0], [-5.712, 9.894, 0.0], [0.0, 0.0, 26.267]], "sites_fractional": [["W", 0.166, 0.6105, 0.0549], ["Se", 0.8337, 0.2787, 0.991], ["Se", 0.8333, 0.2785, 0.1178], ["W", 0.3327, 0.9447, 0.0549], ["Se", 0.0001, 0.612, 0.991], ["Se", 0.0, 0.6117, 0.1187], ["W", 0.1667, 0.1099, 0.0552], ["Se", 0.8333, 0.7772, 0.9913], ["Se", 0.834, 0.7778, 0.1192], ["W", 0.3318, 0.4447, 0.0559], ["Se", 0.9996, 0.1101, 0.9915], ["Se", 0.9999, 0.1106, 0.1182], ["W", 0.5004, 0.7787, 0.0555], ["Se", 0.1665, 0.4444, 0.9913], ["Se", 0.1652, 0.4445, 0.1192], ["W", 0.5011, 0.2792, 0.0549], ["Se", 0.1667, 0.9444, 0.9909], ["Se", 0.1669, 0.9442, 0.119], ["W", 0.6687, 0.6111, 0.0559], ["Se", 0.3318, 0.2788, 0.9923], ["Se", 0.3334, 0.2775, 0.1188], ["W", 0.8319, 0.9428, 0.0552], ["Se", 0.5019, 0.6109, 0.9934], ["Se", 0.5007, 0.6117, 0.1192], ["W", 0.6669, 0.1109, 0.0546], ["Se", 0.3333, 0.7777, 0.9915], ["Se", 0.3326, 0.7779, 0.1185], ["W", 0.8335, 0.4455, 0.0549], ["Se", 0.5, 0.1117, 0.9912], ["Se", 0.5003, 0.1115, 0.1182], ["W", 0.0005, 0.7787, 0.0551], ["Se", 0.668, 0.4458, 0.9914], ["Se", 0.6672, 0.444, 0.1192], ["W", 0.0004, 0.2787, 0.0548], ["Se", 0.6663, 0.9438, 0.9913], ["Se", 0.6666, 0.9447, 0.1189], ["O", 0.4943, 0.0873, 0.4824], ["O", 0.9784, 0.7509, 0.4483], ["O", 0.1363, 0.2125, 0.264], ["O", 0.3632, 0.5806, 0.8906], ["O", 0.7427, 0.3, 0.4563], ["O", 0.1837, 0.2269, 0.6188], ["O", 0.7176, 0.8355, 0.2954], ["O", 0.2094, 0.9243, 0.7794], ["Nd", 0.4258, 0.925, 0.7668], ["O", 0.2077, 0.834, 0.6359], ["O", 0.8447, 0.1407, 0.2289], ["Ga", 0.5944, 0.3147, 0.8362], ["O", 0.4756, 0.773, 0.3438], ["O", 0.3932, 0.8348, 0.5505], ["Ga", 0.5795, 0.181, 0.4239], ["O", 0.0233, 0.848, 0.8681], ["Ga", 0.8422, 0.6193, 0.3677], ["O", 0.8797, 0.8876, 0.4793], ["Ga", 0.0404, 0.0453, 0.6186], ["Ga", 0.322, 0.2597, 0.5745], ["O", 0.2783, 0.5267, 0.7936], ["Ga", 0.3859, 0.6857, 0.5858], ["Ga", 0.9476, 0.55, 0.7352], ["Ga", 0.6899, 0.9074, 0.784], ["O", 0.43, 0.2787, 0.5166], ["O", 0.4476, 0.4908, 0.3556], ["Ga", 0.1251, 0.1564, 0.7252], ["O", 0.7236, 0.4585, 0.3391], ["O", 0.0252, 0.0239, 0.3869], ["O", 0.4998, 0.3154, 0.6842], ["O", 0.8873, 0.779, 0.3349], ["O", 0.6673, 0.283, 0.2503], ["Ga", 0.9302, 0.4647, 0.8357], ["Ga", 0.297, 0.4457, 0.4706], ["Ga", 0.1161, 0.7863, 0.8343], ["Ga", 0.1994, 0.6825, 0.6632], ["Ga", 0.3672, 0.5943, 0.3586], ["O", 0.721, 0.5989, 0.4202], ["Ga", 0.0684, 0.6546, 0.4394], ["O", 0.9731, 0.0859, 0.6782], ["O", 0.4521, 0.7065, 0.6577], ["Ga", 0.0422, 0.9405, 0.4421], ["O", 0.4503, 0.0468, 0.6937], ["Ga", 0.6186, 0.7393, 0.6364], ["Ga", 0.772, 0.464, 0.2721], ["O", 0.4982, 0.3224, 0.893], ["O", 0.6246, 0.1104, 0.5742], ["O", 0.0799, 0.5114, 0.8725], ["O", 0.5072, 0.7791, 0.7822], ["Nd", 0.9209, 0.6698, 0.62], ["O", 0.4882, 0.2783, 0.4143], ["O", 0.7174, 0.4027, 0.6158], ["O", 0.7691, 0.7065, 0.84], ["O", 0.5455, 0.426, 0.7993], ["O", 0.2775, 0.7875, 0.8411], ["Ga", 0.1034, 0.5385, 0.5422], ["O", 0.2103, 0.5749, 0.6111], ["O", 0.4814, 0.1436, 0.8057], ["Ga", 0.5425, 0.9765, 0.5177], ["Ga", 0.8255, 0.7649, 0.2653], ["O", 0.7846, 0.6056, 0.2379], ["Nd", 0.2147, 0.8938, 0.5433], ["Ga", 0.0348, 0.2395, 0.5277], ["Ga", 0.9585, 0.0758, 0.2482], ["O", 0.1041, 0.2683, 0.834], ["O", 0.2, 0.0341, 0.4756], ["Ga", 0.0374, 0.4904, 0.3348], ["Ga", 0.5527, 0.5514, 0.5366], ["Ga", 0.7885, 0.0134, 0.6924], ["Ga", 0.1042, 0.3762, 0.7829], ["O", 0.2912, 0.2327, 0.7655], ["O", 0.2951, 0.5732, 0.4242], ["O", 0.7438, 0.9421, 0.4006], ["O", 0.51, 0.8581, 0.4556], ["O", 0.0196, 0.8919, 0.5901], ["Ga", 0.7609, 0.0696, 0.5885], ["O", 0.0491, 0.6615, 0.5524], ["Ga", 0.3327, 0.2071, 0.4587], ["O", 0.1678, 0.0325, 0.6868], ["O", 0.7755, 0.9379, 0.843], ["Ga", 0.3438, 0.7176, 0.47], ["O", 0.0305, 0.0159, 0.7724], ["Ga", 0.8094, 0.9981, 0.466], ["O", 0.701, 0.6388, 0.6512], ["O", 0.2296, 0.7835, 0.462], ["Ga", 0.3994, 0.6433, 0.7345], ["Ga", 0.565, 0.9058, 0.3894], ["Ga", 0.5399, 0.4661, 0.4061], ["O", 0.0293, 0.4934, 0.4692], ["O", 0.1965, 0.4911, 0.3274], ["O", 0.6868, 0.0458, 0.7427], ["O", 0.977, 0.632, 0.8009], ["O", 0.9511, 0.733, 0.7113], ["O", 0.4854, 0.5185, 0.471], ["Nd", 0.0447, 0.328, 0.6435], ["O", 0.5497, 0.695, 0.5672], ["O", 0.0164, 0.5475, 0.6715], ["O", 0.3344, 0.1015, 0.5922], ["O", 0.7324, 0.591, 0.5327], ["O", 0.9398, 0.9173, 0.231], ["O", 0.0075, 0.6104, 0.3727], ["Ga", 0.9096, 0.3271, 0.4415], ["Ga", 0.0659, 0.8988, 0.7354], ["O", 0.7201, 0.9226, 0.6308], ["O", 0.916, 0.4273, 0.2825], ["O", 0.6057, 0.0842, 0.3729], ["O", 0.7113, 0.9903, 0.5203], ["Nd", 0.336, 0.3745, 0.8521], ["Nd", 0.7764, 0.1988, 0.307], ["Ga", 0.3088, 0.0194, 0.6548], ["O", 0.9493, 0.3211, 0.3729], ["O", 0.2837, 0.5801, 0.5198], ["Ga", 0.5976, 0.4532, 0.64], ["O", 0.2546, 0.2961, 0.4258], ["O", 0.4866, 0.5449, 0.7247], ["Nd", 0.6345, 0.2938, 0.5376], ["O", 0.7618, 0.4588, 0.7278], ["O", 0.2164, 0.3142, 0.5229], ["O", 0.2781, 0.7096, 0.7252], ["O", 0.992, 0.3604, 0.5577], ["Ga", 0.4455, 0.3716, 0.7387], ["O", 0.8132, 0.1821, 0.6516], ["O", 0.9422, 0.1879, 0.4651], ["O", 0.9623, 0.4053, 0.7707], ["O", 0.9431, 0.1098, 0.5757], ["O", 0.2449, 0.1408, 0.8656], ["Ga", 0.2521, 0.6184, 0.8496], ["O", 0.7607, 0.3619, 0.8556], ["O", 0.1397, 0.325, 0.7209], ["Nd", 0.1261, 0.2571, 0.3543], ["O", 0.7503, 0.8487, 0.7285], ["O", 0.4719, 0.4332, 0.5914], ["Nd", 0.6656, 0.2382, 0.6918], ["Nd", 0.003, 0.0394, 0.8587], ["Ga", 0.8564, 0.9273, 0.3515], ["O", 0.9119, 0.0927, 0.3161], ["Ga", 0.3012, 0.1015, 0.8076], ["Ga", 0.8099, 0.699, 0.478], ["Nd", 0.7238, 0.6369, 0.7522], ["H", 0.5796, 0.2534, 0.2358], ["H", 0.6237, 0.7848, 0.3073], ["H", 0.8446, 0.175, 0.1953], ["H", 0.2049, 0.2488, 0.2381], ["H", 0.4393, 0.656, 0.9064], ["H", 0.4357, 0.2323, 0.9051], ["H", 0.7564, 0.7866, 0.8466], ["H", 0.865, 0.7425, 0.8526]]}, "definitions": "The barrier for holes is the channel's valence edge less the insulator's, and that for electrons is the insulator's conduction edge less the channel's. By our own rule, the glass's valence edge passes over one filled level for every 20 anions, which in oxides usually puts it 0.2 to 0.7 eV under the highest, and with nitrogen can put it further. Its conduction edge passes over up to as many empty levels that are spread over fewer than ten atoms.", "run_times": ["r²SCAN and HSE06 on the channel in our DFT code, 2 runs (3 to 12 atoms): 24 to 45 s each on 16 vCPUs (AMD EPYC, Intel Xeon).", "melt, quench and vibrations of the glass with PET-MAD, 6 runs (115 atoms): 2,088 to 3,039 s each on 4 vCPUs (AMD EPYC).", "r²SCAN relaxation of the glass in our DFT code, 6 runs (115 atoms): 258 to 354 s each on 16 vCPUs (AMD EPYC, Intel Xeon).", "levels of the glass in our DFT code, once with HSE06 and twice with dielectric-dependent PBE0, 6 runs (115 atoms): 352 to 759 s each on 16 vCPUs (AMD EPYC, Intel Xeon).", "melt and quench of the film with PET-MAD, 16 runs (147 atoms): 2,520 to 6,154 s each on 4 vCPUs (AMD EPYC).", "relaxation of the sheet on the film with PET-MAD and D3, 16 runs (183 atoms): 361 to 1,221 s each on 4 vCPUs (AMD EPYC, Intel Xeon).", "r²SCAN+rVV10 relaxation of the stack in our DFT code, 16 runs (183 atoms): 110 to 322 s each on 16 vCPUs (AMD EPYC, Intel Xeon)."]}